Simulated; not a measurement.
{"formula": "Mn2WGe", "space_group": "I4/mmm", "property": "electric field gradients and quadrupole couplings", "method": {"name": "r²SCAN", "program": "dft", "known_error": "In our tests on 74 crystals, none a known magnet or with a U, 83 quadrupole couplings lay typically 10% from the measured ones, but small ones can be far off, and in four salts with nearly degenerate d orbitals Fe's Mössbauer splittings were mostly 1.6 to 3 times too large."}, "notes": ["The gradients are for atoms at rest. Vzz is the tensor's principal value of largest size. A coupling is the size of eQVzz/h, for the isotope's tabulated quadrupole moment Q (Stone, IAEA, INDC(NDS)-0833, 2021).", "Spin–orbit coupling is left out, which can move the gradients at and beside W. In our tests it moved some heavy elements' by next to nothing, and Bi's in Bi₂Se₃ by over half.", "We haven't compared a gradient at W with measurement, so the known error doesn't cover it.", "The gradients are those of the magnetic state, whose order, uneven filling of the orbitals or slight distortion can give a site a gradient or an asymmetry that the structure's symmetry forbids. Where it makes a site's atoms differ, the largest is given. An NQR line leaves out the hyperfine field of that order, which would split it.", "The remaining notes are on the crystal's structure and ground state.", "r²SCAN can give a metal moments that are too large, or that the real one lacks, and can choose the wrong order.", "r²SCAN's large moments on Mn made several metals' volumes over 5% too large in our tests."], "caution": "Some of these results are doubtful; see the notes after them.", "structure": {"cell": {"a": 3.736, "c": 8.122}, "sites": [["Mn", "4d", 0, 0.5, 0.25], ["W", "2a", 0, 0, 0], ["Ge", "2b", 0, 0, 0.5]], "relaxed_in": "r²SCAN", "starting_structure": "a calculated one from the Alexandria database"}, "values": {"sites": {"Mn": {"Vzz_1e21_V_per_m2": -0.32, "asymmetry": 0.0, "Vzz_axis": "along c", "isotope": "55Mn", "quadrupole_coupling_size_MHz": 2.55, "highest_NQR_line_MHz": 0.765}, "W": {"Vzz_1e21_V_per_m2": -27.5, "asymmetry": 0.0}, "Ge": {"Vzz_1e21_V_per_m2": 9.72, "asymmetry": 0.0, "isotope": "73Ge", "quadrupole_coupling_size_MHz": 46.1, "highest_NQR_line_MHz": 7.68}}}, "ground_state": {"method": "r²SCAN", "program": "dft", "energy_above_hull_meV_per_atom": 238, "magnetic_order": "antiferromagnetic"}, "notes_on_the_results": {"notes": ["By Löwdin's projections, Mn's d orbitals hold 5.68 electrons, and dxy + dx²−y² − (dxz + dyz)/2 − dz² is −0.01, with z along the axis of Vzz. These counts move charge from anions to cations, so they compare only between sites with like neighbours, and to about 0.03 electron. A positive imbalance makes Vzz more positive, but uneven p orbitals, which aren't counted, often outweigh it.", "At W and Ge, a coarser mesh of k-points may change the gradient by up to a quarter, or by 0.04 × 10²¹ V/m² where it is small.", "The remaining notes are on the crystal's structure and ground state.", "The crystal's relaxation began in space group Fm-3m with 4 atoms in the primitive cell, and didn't keep that symmetry.", "Against the structure on which the magnetic orders were first compared, the lowest one's relaxation strains the crystal by up to 24.3%."]}, "run_times": {"this_property": ["r²SCAN single point with electric field gradients, 2 runs (8 atoms, spin-polarised): 17 s (1,620 k-points) and 30 s (3,388 k-points) on 16 vCPUs (AMD EPYC).", "r²SCAN single point (8 atoms, 768 k-points, spin-polarised): 41 s on 4 vCPUs (Intel Xeon).", "Together these used 15 vCPU-minutes."]}}